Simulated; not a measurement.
{"material": "a (100) superlattice of rutile TiO₂ and HfO₂, with 2 and 1 planes of cations in turn, stress-free", "wanted": "its permittivity, soft modes and gap, as a capacitor's dielectric", "series": ["a (100) superlattice of rutile TiO₂ and another oxide, with 2 and 1 planes of cations in turn, stress-free: that oxide changes", "a (hkl) superlattice of rutile TiO₂ and HfO₂, with 2 and 1 planes of cations in turn, stress-free: the layers' plane changes", "a (100) superlattice of rutile TiO₂ and HfO₂, stress-free: the number of planes of each changes"], "method": "Plane-wave PAW DFT in VASP 6.6.1 (a patched build, r10), at 0 K and without spin, in a neutral periodic cell, Ti₈Hf₄O₂₄. It has a cutoff of 600 eV, mostly the GW potentials, a correction for Pulay stress, and 18 k-points, moved a quarter of a step off Γ. The learned potential PET-MAD searched for distortions from 34 shaken starts, and PBEsol relaxed its lowest 3 minima and went on from the lowest. Each functional relaxed the atoms and the lattice itself, and went on downhill wherever a vibration at Γ was unstable, alone or with a strain, whose stiffness was taken from the learned potential. So only distortions with this cell's period were tried. Force constants are by central differences: along all 105 directions in PBEsol, and along the soft and polar ones (18 in r²SCAN+rVV10 and 19 in the LDA) in the others, with PBEsol's between the rest. Optical permittivities and Born charges are by perturbation theory, which VASP doesn't have for meta-GGAs. So each permittivity that is labelled r²SCAN+rVV10 has that functional's structure and forces, but PBEsol's optical part and Born charges on that structure. For fields of 1 MV/cm, the atoms are relaxed at fixed strain under the field's forces on their zero-field Born charges, with the symmetry that the field leaves. Gaps are on a finer mesh through Γ. A hybrid's is for the r²SCAN+rVV10 structure, as PBEsol's gap there plus the hybrid's change from it on a coarse mesh. The dielectric-dependent hybrid is PBE0 with its share of exact exchange set to 1 over PBEsol's mean optical permittivity there.", "definitions": "Permittivities are relative and at fixed strain, for one domain with classical ions at 0 K, and have no part from moving walls, hopping defects or carriers. a, b and c are the conventional axes of the ideal rutile structure, as this cell deforms them. Where it shears them, values along a, b and c are along the three perpendicular directions that lie nearest to them. A mean is a third of the trace. A numerical range is for every force constant being 0.1 eV/Å² stiffer or softer, and a permittivity is given as over a value where a direction that carries a dipole is too flat to resolve. The permittivity between two fields is the change in electric displacement over the change in field, each applied to the relaxed cell. An axis's soft mode is the lowest transverse vibration that gives at least a tenth of the ions' permittivity along it, or else the one that gives most. Where several give about a tenth, a slight change in the forces can change which that is. A negative frequency is an imaginary one. A polar distortion is one that allows a polarisation which the ions on their ideal sites wouldn't, and may be only a dopant's off-centring. Shifts are from the nearest ideal sites, less the anions' mean shift. Their polarisation has no part from the electrons, and includes that of the atoms that move around a dopant or vacancy, which isn't ferroelectricity. Space groups hold within 0.012 Å, and coordinations are Hoppe's effective ones. A cell's framework is the bonds of the cations on Ti's sites, up to 1.3 times each one's mean length. The cell counts as its phase while it keeps most of the ideal framework's bonds, gains few others, and keeps roughly its shape, so it may be tilted, distorted, or rebuilt around a dopant.", "known_errors": ["Against measurements, where the first method is judged by marks that were set beforehand. In these checks alone, a cell with any polar distortion counts as having a 1/ε of 0, since none of the measured crystals is ferroelectric.", "1/ε of rutile, anatase, SnO₂ and GeO₂ at room temperature, in r²SCAN+rVV10, PBEsol and the LDA: 7 values are off by a mean 27%, 31% and 21%, or with signs −23%, −31% and −19% (mark 20%). That misses.", "1/ε of rutile, titanates and BaZrO₃ under 50 K, in r²SCAN+rVV10, PBEsol and the LDA: 6 values are off by a mean 32%, 49% and 31%, or with signs −27%, −49% and −2.7% (mark 20%). That misses.", "1/ε between undoped oxides or their axes, in r²SCAN+rVV10, PBEsol and the LDA: 20 changes are off by 23%, 24% and 26% of their mean size (mark 50%); the sign is right in 20, 20 and 20 of 20 (mark 80%). That passes. Scored again afterwards, with each polar cell's own permittivity: 20 changes are off by 24%, 26% and 26% of their mean size; the sign is right in 20, 19 and 20 of 20.", "SrTiO₃'s permittivity between ±1 MV/cm at room temperature, from a fit that is probably extrapolated, and which of two directions in rutile a field lowers more, in r²SCAN+rVV10, PBEsol and the LDA: 1 value is off by 39%, 54% and 17%, or with signs 39%, 54% and 17% (mark 30%); the sign is right in 1, 1 and 1 of 1 (mark 100%). That misses.", "Undoped oxides' soft modes at room temperature, in r²SCAN+rVV10, PBEsol and the LDA: 11 values are off by a mean 17%, 27% and 15%, or with signs −14%, −27% and −9% (mark 15%). That misses.", "Undoped oxides' lattice constants at room temperature, in r²SCAN+rVV10, PBEsol and the LDA: 12 values are off by a mean 0.2%, 0.3% and 1.2%, or with signs −0.2%, −0.3% and −1.2% (mark 0.5%). That passes.", "Undoped oxides' optical permittivity, which for the first method is PBEsol's on its structure, in r²SCAN+rVV10, PBEsol and the LDA: 7 values are off by a mean 15%, 16% and 15%, or with signs 15%, 16% and 15% (mark 10%). That misses.", "Undoped oxides' gaps, mostly optical ones, in HSE06, the dielectric-dependent hybrid, r²SCAN+rVV10, PBEsol and the LDA: 18 values are off by a mean 8%, 6%, 29%, 42% and 40%, or with signs −2.6%, 3.0%, −29%, −42% and −40% (mark 10%); 11 changes are off by 38%, 20%, 38%, 48% and 43% of their mean size (mark 50%); the sign is right in 10, 11, 10, 9 and 10 of 11 (mark 80%). That passes.", "No superlattice has a check against measurements.", "Undoped rutile TiO₂ is much too soft here. Its permittivity in r²SCAN+rVV10 is about 270 along a and 440 along c, against a measured 90 and 167 at room temperature, and 115 and 251 at 4 K (Samara and Peercy). So it probably turns polar too readily with strain or dopants. In PBEsol even the stress-free crystal distorts, by its vibration at (½, ½, ¼), which the real one doesn't.", "A ferroelectric cell's permittivity is that of one frozen domain. So a dopant or strain that makes it more polar can lower it here, and yet raise it at room temperature, by bringing the Curie point nearer. No such permittivity has a check against measurements.", "A finer k-mesh moved a soft mode's force constant by up to 0.1 eV/Å² in rutile, anatase and SrTiO₃, which is about 3% of a permittivity of 100, and 30% of one of 1,000. Equivalent axes can differ by as much. Four cases were repeated whole on finer meshes, which moved their gaps by under 1%.", "In the first 63 repeats in Quantum ESPRESSO, with other potentials, PBEsol's 1/ε differed by a median 3%. Soft crystals differed more: KTaO₃'s permittivity was about 330 here and 2,500 there, and BaO's 109 and 75.", "The learned potential slightly favours polar forms. Of the first 135 cells that were searched again from another seed, two ended lower, by 1 and 4 meV per formula unit. "], "doubts": ["Some of these results are doubtful; see the notes after them."], "static_permittivity_normal_to_the_layers": {"r²SCAN+rVV10": 51.0, "PBEsol": 50.8, "LDA": 53.2}, "static_permittivity_along_a_b_c": {"r²SCAN+rVV10": [51.0, 57.5, 68.1], "PBEsol": [50.8, 56.6, 50.2], "LDA": [53.2, 59.9, 85.2]}, "mean_static_permittivity": {"r²SCAN+rVV10": 58.8, "PBEsol": 52.5, "LDA": 66.1}, "optical_permittivity_along_a_b_c": {"PBEsol on the r²SCAN+rVV10 structure": [6.18, 6.26, 6.82], "PBEsol": [6.09, 6.16, 6.6], "LDA": [6.26, 6.34, 6.96]}, "normal to the layers": {"static_permittivity's_numerical_range": {"r²SCAN+rVV10": [50.2, 51.8], "PBEsol": [49.9, 51.7], "LDA": [52.3, 54.1]}, "permittivity_between_fields_of_±1_MV_per_cm": {"r²SCAN+rVV10": 50.7, "PBEsol": 50.4, "LDA": 52.8}, "polarisation_gained_in_each_field_uC_per_cm2": {"r²SCAN+rVV10": [4.4, 4.4], "PBEsol": [4.37, 4.37], "LDA": [4.59, 4.59]}, "energy_stored_in_each_field_J_per_cm3": {"r²SCAN+rVV10": [2.18, 2.18], "PBEsol": [2.17, 2.17], "LDA": [2.28, 2.28]}}, "soft_mode_along_a_b_c_per_cm": {"r²SCAN+rVV10": [183, 162, 110], "PBEsol": [177, 158, 248], "LDA": [175, 155, 102]}, "its_share_of_the_ions'_permittivity": {"r²SCAN+rVV10": [0.62, 0.21, 0.21], "PBEsol": [0.51, 0.22, 0.57], "LDA": [0.57, 0.26, 0.29]}, "the_cell's_lowest_and_highest_optical_vibration_per_cm": {"PBEsol": [56, 815]}, "gap_eV": {"r²SCAN+rVV10": 2.59, "PBEsol": 2.24, "LDA": 2.18, "HSE06": 3.78, "dielectric-dependent hybrid": 3.63}, "dielectric-dependent_hybrid's_share_of_exact_exchange": 0.156, "space_group": {"r²SCAN+rVV10": "Pnn2, with a polar distortion", "PBEsol": "Pnn2, with a polar distortion", "LDA": "Pnn2, with a polar distortion"}, "a_b_c_A": {"r²SCAN+rVV10": [4.659, 4.656, 3.07], "PBEsol": [4.666, 4.664, 3.07], "LDA": [4.628, 4.625, 3.038]}, "angles_deg": {"r²SCAN+rVV10": [90.0, 90.0, 90.0], "PBEsol": [90.0, 90.0, 90.0], "LDA": [90.0, 90.0, 90.0]}, "volume_per_formula_unit_A3": {"r²SCAN+rVV10": 33.3, "PBEsol": 33.4, "LDA": 32.51}, "mean_polar_shift_of_Ti_along_a_b_c_A": {"r²SCAN+rVV10": [0.0, 0.0, 0.147], "PBEsol": [0.0, 0.0, 0.178], "LDA": [0.0, 0.0, 0.13]}, "polarisation_of_the_ions'_shifts_by_formal_charges_uC_per_cm2": {"r²SCAN+rVV10": 19.3, "PBEsol": 23.3, "LDA": 17.2}, "what_explains_them_in_r²SCAN+rVV10": {"by_element": {"Ti": {"mean_bond_A": 1.951, "shortest_bond_A": 1.87, "coordination": 5.6, "largest_shift_A": 0.16, "mean_PBEsol_born_charge_along_a_b_c_e": [5.59, 5.91, 6.72]}, "Hf": {"mean_bond_A": 2.064, "shortest_bond_A": 2.048, "coordination": 6.0, "largest_shift_A": 0.01, "mean_PBEsol_born_charge_along_a_b_c_e": [6.5, 5.97, 6.18]}, "O": {"largest_shift_A": 0.08, "mean_PBEsol_born_charge_along_a_b_c_e": [-2.95, -2.96, -3.27]}}, "framework's_bonds": {"ideal": 72, "lost": 0, "new": 0}, "valence_edge": {"over_the_mean_potential_at_the_oxygen_cores_eV": 122.59, "elements'_shares": {"O": 0.99}}, "conduction_edge": {"over_the_mean_potential_at_the_oxygen_cores_eV": 125.17, "elements'_shares": {"Ti": 0.91, "Hf": 0.05, "O": 0.05}}}, "changes": {"from": "rutile TiO₂, stress-free", "1000 over the mean static permittivity": {"r²SCAN+rVV10": 13.9, "PBEsol": 16.9, "LDA": 11.0, "methods_agree_on_the_sign": "yes"}, "the gap, in eV": {"r²SCAN+rVV10": 0.38, "PBEsol": 0.37, "LDA": 0.34, "HSE06": 0.38, "dielectric-dependent hybrid": 0.63, "methods_agree_on_the_sign": "yes"}}, "r²SCAN+rVV10_structure": {"cell_A": [[0.0, 4.656, 0.0], [0.0, 0.0, 6.14], [13.976, 0.0, 0.0]], "fractional_positions": {"Ti": "0.9960 0.0186 0.0036; 0.4960 0.2686 0.1631; 0.9960 0.5186 0.0036; 0.4960 0.7686 0.1631; 0.5040 0.2686 0.5036; 0.5040 0.7686 0.5036; 0.0040 0.0186 0.6631; 0.0040 0.5186 0.6631", "Hf": "0.0000 0.9955 0.3333; 0.0000 0.4955 0.3333; 0.5000 0.2455 0.8333; 0.5000 0.7455 0.8333", "O": "0.2975 0.9940 0.0997; 0.6838 0.9950 0.2271; 0.7975 0.2440 0.0670; 0.2050 0.2447 0.2638; 0.2975 0.4940 0.0997; 0.6838 0.4950 0.2271; 0.7975 0.7440 0.0670; 0.2050 0.7447 0.2638; 0.3162 0.9950 0.4396; 0.7025 0.9940 0.5670; 0.7950 0.2447 0.4028; 0.2025 0.2440 0.5997; 0.3162 0.4950 0.4396; 0.7025 0.4940 0.5670; 0.7950 0.7447 0.4028; 0.2025 0.7440 0.5997; 0.2950 0.9947 0.7638; 0.7050 0.9947 0.9028; 0.8162 0.2450 0.7271; 0.1838 0.2450 0.9396; 0.2950 0.4947 0.7638; 0.7050 0.4947 0.9028; 0.8162 0.7450 0.7271; 0.1838 0.7450 0.9396"}}, "notes_on_the_results": {"doubts": ["In r²SCAN+rVV10, PBEsol and the LDA the cell is polar, so its permittivity may be a frozen ferroelectric's, and far from that at room temperature."]}, "run_times": ["a search with the learned potential PET-MAD (36 atoms): 87 s on 16 vCPUs (Intel Xeon).", "PBEsol relaxation in VASP, 4 runs (36 atoms): 480 to 810 s each on 32 vCPUs (AMD EPYC, Intel Xeon).", "PBEsol forces on displaced atoms in VASP, 4 runs (36 atoms): 1,754 to 2,307 s each on 32 vCPUs (AMD EPYC).", "r²SCAN+rVV10 relaxation in VASP (36 atoms): 1,472 s on 32 vCPUs (Intel Xeon).", "PBEsol permittivity and Born charges by perturbation theory in VASP, 2 runs (36 atoms): 3,577 to 5,741 s each on 32 vCPUs (AMD EPYC).", "r²SCAN+rVV10 forces on displaced atoms in VASP, 5 runs (36 atoms): 982 to 2,151 s each on 32 vCPUs (AMD EPYC).", "r²SCAN+rVV10 relaxation under constant forces in VASP (36 atoms): 1,670 s on 32 vCPUs (AMD EPYC).", "r²SCAN+rVV10 levels on a fine mesh in VASP (36 atoms): 465 s on 32 vCPUs (Intel Xeon).", "PBEsol relaxation under constant forces in VASP (36 atoms): 728 s on 32 vCPUs (AMD EPYC).", "PBEsol levels on a fine mesh in VASP, 2 runs (36 atoms): 193 to 563 s each on 32 vCPUs (AMD EPYC, Intel Xeon).", "LDA relaxation in VASP (36 atoms): 867 s on 32 vCPUs (AMD EPYC).", "LDA forces on displaced atoms in VASP, 3 runs (36 atoms): 560 to 1,686 s each on 32 vCPUs (AMD EPYC).", "LDA permittivity and Born charges by perturbation theory in VASP (36 atoms): 2,916 s on 32 vCPUs (AMD EPYC).", "LDA relaxation under constant forces in VASP (36 atoms): 681 s on 32 vCPUs (AMD EPYC).", "LDA levels on a fine mesh in VASP (36 atoms): 438 s on 32 vCPUs (Intel Xeon).", "HSE06 single point in VASP (36 atoms): 1,618 s on 32 vCPUs (AMD EPYC).", "dielectric-dependent hybrid single point in VASP (36 atoms): 1,483 s on 32 vCPUs (Intel Xeon)."]}